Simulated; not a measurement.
{"formula": "In4AsP3", "space_group": "P-43m", "property": "orbital make-up of the electronic states", "method": {"name": "r²SCAN+rVV10, with Löwdin's projections of the states", "program": "our DFT code", "known_error": "In our tests on 61 crystals, our DFT code and VASP agreed within 0.05 eV on a centre and 1 point on a share nine times in ten, but another choice of orbitals often changes a share by 10 to 60% of itself, and typically moves a centre by 0.1 eV, or by 0.3 for an early metal's d and 0.7 for a metal's p."}, "notes": ["Our DFT code projects the states on free atoms' orbitals, made orthogonal by Löwdin's method, and our own script averages over energy, so counts and shares are approximate.", "A shell's centre is the mean energy of the middle 80% of its filled states, over all its element's atoms, and its marks are the means around their 10% and 90% points. Its count includes its share of the bonds, so a formally empty shell has one too.", "Energies are from the valence-band top, and states are counted down to −17 eV. A shell may have gaps between its marks, so its centre is a mean and needn't be a level. Weight in a distant band can pull a mark far out, and the centre too.", "The shares of the highest filled and the lowest empty state are means over any states that are degenerate with them. Those within 0.3 eV can differ, since a flatter band nearby can outweigh that state.", "The rest of the states lies in shells that aren't named, such as most elements' outer s, or in no orbital, as between the atoms.", "These states are calculated without spin–orbit coupling, which would split In 5p."], "caution": "Some of these results are doubtful; see the notes after them.", "values": {"filled_shells": {"In 5s": {"electrons_per_atom": 1.0, "centre_eV": -6.0, "lower_mark_eV": -10.8, "upper_mark_eV": -3.1}, "In 5p": {"electrons_per_atom": 1.7, "centre_eV": null, "lower_mark_eV": null, "upper_mark_eV": -1.2}, "As 4s": {"electrons_per_atom": 1.5, "centre_eV": -10.52, "lower_mark_eV": -12.4, "upper_mark_eV": -7.0}, "As 4p": {"electrons_per_atom": 3.8, "centre_eV": -2.38, "lower_mark_eV": -5.5, "upper_mark_eV": -0.8}, "P 3p": {"electrons_per_atom": 3.8, "centre_eV": -2.64, "lower_mark_eV": -5.5, "upper_mark_eV": -0.9}}, "shares_within_0.3_eV_of_the_valence_band_top_percent": {"P 3p": 62, "As 4p": 25, "In 5p": 10, "the rest": 3}, "shares_within_0.3_eV_of_the_conduction_band_bottom_percent": {"In 5s": 52, "P 3p": 8, "As 4s": 5, "In 5p": 3, "As 4p": 2, "the rest": 31}, "shares_of_the_highest_filled_state_percent": {"P 3p": 65, "As 4p": 26, "In 5p": 7, "the rest": 3}, "shares_of_the_lowest_empty_state_percent": {"In 5s": 59, "As 4s": 7, "the rest": 34}}, "structure": {"cell": {"a": 5.934}, "sites": [["In", "4e", 0.2539, 0.2539, 0.2539], ["As", "1a", 0, 0, 0], ["P", "3c", 0, 0.5, 0.5]], "relaxed_in": "r²SCAN+rVV10", "starting_structure": "an ordered model of a disordered alloy, made by putting other elements into a structure from the Materials Project or the Crystallography Open Database and relaxing it with the learned potential PET-OMat"}, "ground_state": {"method": "r²SCAN+rVV10", "program": "our DFT code", "energy_above_hull_meV_per_atom": 4, "magnetic_order": "none"}, "notes_on_the_results": {"notes": ["Part of In 5p lies far down, among the s bands, which pull its lower mark down to −10.5 eV, and can pull its centre too, which comes out at −4.25 eV, so neither is given as a value.", "At the conduction-band bottom the band is so light that few k-points lie near it, so the shares within 0.3 eV of it may be off by 10 points.", "The remaining notes are on the crystal's structure and ground state.", "At its size, the gap in r²SCAN+rVV10 is typically 20 to 40% too narrow, by our tests, and can be under half the real one."]}, "run_times": {"this_property": ["Our DFT code, r²SCAN+rVV10 single point with density of states (8 atoms, 5×5×5 k-mesh, 10×10×10 k-mesh for the density of states): 11 s on 16 vCPUs (AMD EPYC)."]}}